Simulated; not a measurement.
{"formula": "GaSe2", "space_group": "P-1", "property": "band gap", "method": {"name": "HSE06, without phonons or spin–orbit coupling, but for the values that name the coupling", "program": "dft", "known_error": "In our tests on 150 semiconductors to which it gave 1 to 4 eV, HSE06 missed the measured gap by 0.3 eV on average, and was up to about 1 eV too narrow in ionic ones."}, "notes": ["HSE06's band edges were sought on its k-mesh, at points where the ground state's bands lie at or near their edges, and where its own levels pointed to a narrower gap. So a place that symmetry doesn't fix is usually taken from those bands, and is only rough.", "Coordinates of k are in the reciprocal axes of the conventional cell."], "structure": {"cell": {"a": 3.841, "b": 6.063, "c": 6.974, "alpha": 71.7, "beta": 86.9, "gamma": 84.01}, "sites": [["Ga", "2i", 0.2142, 0.1359, 0.1177], ["Se", "2i", 0.0925, 0.1928, 0.4316], ["Se", "2i", 0.2927, 0.7246, 0.1118]], "relaxed_in": "r²SCAN+rVV10", "starting_structure": "a calculated one from the Alexandria database"}, "values": {"band_gap_eV": 1.43, "gap_type": "indirect", "valence_top_at": "near k = (0.1, −0.23, 0.02)", "conduction_bottom_at": "Γ", "least_direct_gap_eV": 1.49, "least_direct_gap_at": "Γ", "band_gap_with_spin_orbit_eV": 1.43}, "ground_state": {"method": "r²SCAN+rVV10", "program": "dft", "energy_above_hull_meV_per_atom": 99, "band_gap_eV": 0.84, "magnetic_order": "none"}, "notes_on_the_results": {"notes": ["Spin–orbit coupling doesn't change the gap in r²SCAN on this structure, and so is taken not to change HSE06's."]}, "run_times": {"this_property": ["HSE06 single point with band energies (6 atoms, 112 k-points, bands at 3 k-points): 22 s on 16 vCPUs (AMD EPYC).", "r²SCAN single point, 2 runs (6 atoms): 8 s (72 k-points) and 27 s (288 k-points) on 4 vCPUs (AMD EPYC).", "r²SCAN single point with band energies (6 atoms, 140 k-points, bands at 428 k-points): 8 s on 16 vCPUs (AMD EPYC).", "r²SCAN single point with band energies, 2 runs (6 atoms, 140 k-points): 11 s (bands at 15 k-points) and 12 s (bands at 37 k-points) on 4 vCPUs (AMD EPYC).", "r²SCAN+SOC single point with band energies (6 atoms, 96 k-points, with a search for the band edges over many further k-points): 13 s on 16 vCPUs (AMD EPYC).", "Together these used 15 vCPU-minutes.", "Of these, the runs added for a study of the band edges with spin–orbit coupling (methods run: r²SCAN, r²SCAN+SOC) used 9.5 vCPU-minutes.", "A calculation may also rest on runs that weren't added for it."]}}